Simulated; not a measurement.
{"formula": "Sc6MnGa2", "space_group": "P-62m", "property": "electric field gradients and quadrupole couplings", "method": {"name": "r²SCAN", "program": "dft", "known_error": "In our tests on 74 crystals, none a known magnet or with a U, 83 quadrupole couplings lay typically 10% from the measured ones, but small ones can be far off, and in four salts with nearly degenerate d orbitals Fe's Mössbauer splittings were mostly 1.6 to 3 times too large."}, "notes": ["The gradients are for atoms at rest. Vzz is the tensor's principal value of largest size. A coupling is the size of eQVzz/h, for the isotope's tabulated quadrupole moment Q (Stone, IAEA, INDC(NDS)-0833, 2021). A site's number counts its element's sites in the structure's order.", "The gradients are those of the magnetic state, whose order, uneven filling of the orbitals or slight distortion can give a site a gradient or an asymmetry that the structure's symmetry forbids. Where it makes a site's atoms differ, the largest is given. An NQR line leaves out the hyperfine field of that order, which would split it.", "The remaining notes are on the crystal's structure and ground state.", "r²SCAN can give a metal moments that are too large, or that the real one lacks, and can choose the wrong order."], "caution": "Some of these results are doubtful; see the notes after them.", "values": {"sites": {"Sc1": {"Vzz_1e21_V_per_m2": -1.13, "asymmetry": 0.61, "isotope": "45Sc", "quadrupole_coupling_size_MHz": 6.02, "highest_NQR_line_MHz": 1.24}, "Sc2": {"Vzz_1e21_V_per_m2": -0.53, "asymmetry": 0.78, "isotope": "45Sc", "quadrupole_coupling_size_MHz": 2.79, "highest_NQR_line_MHz": 0.56}, "Mn": {"Vzz_1e21_V_per_m2": 4.73, "asymmetry": 0.0, "isotope": "55Mn", "quadrupole_coupling_size_MHz": 37.7, "highest_NQR_line_MHz": 11.3}, "Ga": {"Vzz_1e21_V_per_m2": 10.7, "asymmetry": 0.0, "Vzz_axis": "along c", "isotope": "69Ga", "quadrupole_coupling_size_MHz": 44.4, "highest_NQR_line_MHz": 22.2}}}, "structure": {"cell": {"a": 7.847, "c": 3.567}, "sites": [["Sc", "3f", 0.3972, 0, 0], ["Sc", "3g", 0.7383, 0, 0.5], ["Mn", "1a", 0, 0, 0], ["Ga", "2d", "1/3", "2/3", 0.5]], "relaxed_in": "r²SCAN", "starting_structure": "a calculated one from the Alexandria database"}, "ground_state": {"method": "r²SCAN", "program": "dft", "energy_above_hull_meV_per_atom": 34, "magnetic_order": "ferrimagnetic"}, "notes_on_the_results": {"notes": ["By Löwdin's projections, Ga's p orbital along the axis of Vzz holds 0.79 electrons, and the two across it 1.08 each on average. These counts move charge from anions to cations, so they compare only between sites with like neighbours, and to about 0.03 electron. In our tests such counts followed large changes of a gradient, but not always those of about 10%.", "At Sc1, Sc2 and Mn, a coarser mesh of k-points may change the gradient by up to a quarter, or by 0.04 × 10²¹ V/m² where it is small."]}, "run_times": {"this_property": ["r²SCAN single point with electric field gradients, 2 runs (9 atoms, spin-polarised): 51 s (1,152 k-points) and 93 s (2,783 k-points) on 16 vCPUs (AMD EPYC).", "r²SCAN single point (9 atoms, 686 k-points, spin-polarised): 43 s on 16 vCPUs (AMD EPYC).", "Together these used 50 vCPU-minutes."]}}